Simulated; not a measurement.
{"formula": "KPrPdO3", "space_group": "C2/m", "property": "band gap", "method": {"name": "HSE06, without phonons or spin–orbit coupling", "program": "our DFT code", "known_error": "We have no test on such crystals, and in our tests on nine compounds of Pd, Pt or Ir without moments, none an oxide, fluoride or chloride, HSE06 missed the measured gap by 0.3 eV on average, either way."}, "notes": ["Real 4f levels can lie within the gap, and absorb light below it.", "Coordinates of k are in the reciprocal axes of the conventional cell.", "The remaining notes are on the crystal's structure and ground state.", "Pr is calculated as trivalent, with its 4f electrons held in the core, so their moment and levels are left out. Its PAW file is pslibrary's, regenerated with an added f projector that was set by agreement with VASP.", "Pr's filled 4f level can really lie above the anions' bands, and narrow the gap greatly. Pr₂O₃'s measured optical gap is 3.9 eV (quoted by Boust et al., arXiv:2110.00400), while in our test HSE06 gave 5.3 with Pr's 4f shell frozen."], "values": {"band_gap_eV": 2.32, "gap_type": "indirect", "valence_top_at": "zone-boundary point k = (0.5, 0.5, 0)", "conduction_bottom_at": "zone-boundary point k = (1, 0, 0)", "least_direct_gap_eV": 2.56, "least_direct_gap_at": "zone-boundary point k = (1, 0, 0)"}, "structure": {"cell": {"a": 13.348, "b": 3.966, "c": 7.435, "beta": 105.3}, "sites": [["K", "4i", 0.1425, 0, 0.0652], ["Pr", "4i", 0.1495, 0, 0.5806], ["Pd", "4i", 0.4939, 0, 0.7279], ["O", "4i", 0.0064, 0, 0.3028], ["O", "4i", 0.3332, 0, 0.6359], ["O", "4i", 0.3484, 0, 0.2157]], "relaxed_in": "r²SCAN", "starting_structure": "a measured one from the Crystallography Open Database"}, "ground_state": {"method": "r²SCAN", "program": "our DFT code", "energy_above_hull_meV_per_atom": 0, "band_gap_eV": 0.83, "magnetic_order_without_4f_moments": "none"}, "run_times": {"this_property": ["Our DFT code, HSE06 single point with band energies (12 atoms, 80 k-points, bands at 4 k-points): 1.9 min on 16 vCPUs (AMD EPYC)."]}}